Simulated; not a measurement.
{"title": "A matched pair for the selective deposition of HfO₂: Hf(NEtMe)₄, with Si(nPr)(OMe)₃ as the inhibitor, on Cu(111) and on HfO₂", "precursor": "Hf(NEtMe)₄ [tetrakis(ethylmethylamido)hafnium]", "inhibitor": "Si(nPr)(OMe)₃ [trimethoxy(propyl)silane]", "co-reactant": "H₂O [water]", "series": ["Selective deposition: each precursor, after Si(nPr)(OMe)₃ [trimethoxy(propyl)silane], on two surfaces. The first is bare Cu(111), and the second is amorphous HfO₂ with 6.7 OH per nm²", "Selective deposition: Hf(NEtMe)₄ [tetrakis(ethylmethylamido)hafnium], after each inhibitor, on two surfaces. The first is bare Cu(111), and the second is amorphous HfO₂ with 6.7 OH per nm²"], "method": "Plane-wave PAW DFT, on periodic slabs. Learned potentials quenched any glass and proposed the poses and paths, and r²SCAN+rVV10 refined the lowest, so it gives the structures, bond lengths and charges. The other functionals' energies are single points on those structures, with hybrids only where the slab has a gap. A lower pose or path may exist, and only a few sorts of first reaction were searched. On a layer those were up to three sorts at what is left of the surface, and one attack on the inhibitor.", "known_errors": "Such calculations failed our test of whether they predict a measured selectivity. A kinetic rule, which we fixed beforehand, turned their energies into a call of growth on one surface, on the other, or with no selectivity. It was right for 22 of 50 published cases (44%), where always saying “no selectivity” is right for 25. Of the 25 selective cases it got 6 and had 3 backwards, and it called 9 of the other 25 selective. Where all the functionals agreed it was right for 19 of 38. On 24 further cases it got 11, as does that same guess. This tests the slabs, the energies and that rule together, and says nothing of any one energy's accuracy. The simpler comparisons of rates that are given here weren't tested themselves, and neither they nor the methods' agreement should be read as a forecast of whether or where a film grows. Each surface is one small, ideal patch, which is taken to stay as it is. A rate is that of the most reactive site that was found, however scarce, so a face with few such sites can seem as reactive as one with many. Steps, grain boundaries, dirt, later reactions, the precursor's decomposition in the gas and the growth of nuclei are left out, so a ratio of first steps' rates isn't a film's selectivity. This method's transition states missed our check against measurements: r²SCAN+rVV10 put 18 of 19, mostly of small molecules on silicon and metals, lower against the gas than experiments do, and was off by 0.38 eV on average (76% of their mean size, or 3.7 decades in a rate at 250 °C), and rev-vdW-DF2 by 0.30 eV (59%). A second check judged r²SCAN+rVV10's mean errors by pass marks that we fixed beforehand. Its measurements are mostly of small molecules, and its desorptions mostly of weakly bound ones, near 200 K. The 55 free-energy barriers to desorption from metals were 22% off, mostly too high, which passes, but is no better than guessing one value for all (rev-vdW-DF2 was 30% off, mostly too low, and misses). Without Au and Ag r²SCAN+rVV10's error is 32%, which would miss. The 31 on bare oxides and graphite were 18% off, which passes (rev-vdW-DF2 was 29% off, and misses). The 20 prefactors of desorption were 1.5 decades off, mostly too high, which only just passes, but is no better than guessing one value for all. The 16 free-energy barriers to a first reaction on metals were 26% off, mostly too low, which misses (rev-vdW-DF2 was 26% off, mostly too low, and misses). The 14 free-energy barriers to a layer's decomposition on metals were 51% off, mostly too high, which misses, and is no better than guessing one value for all (rev-vdW-DF2 was 50% off, and misses). The worst was four times too high, in a perfect layer that left its fragments no free site, and 3 more layers gave no value. The 10 chances that a precursor reacts at a collision were 4.2 decades off, too high in 8, which misses, and is no better than guessing one value for all (rev-vdW-DF2 was 4.0 decades off, too high in 8, and misses). About half of those references are our estimates from the dose that saturates a face, whereas the calculation is for its best site. The 12 chances that H₂ or CH₄ reacts at a collision with a metal were 1.6 decades off, too high in 12, which passes (rev-vdW-DF2 was 1.0 decades off, too high in 10, and passes). The 43 full layers' densities were 27% off, which misses. On metals the outcome was right for 42 of 43 molecules that react on heating, and 18 of 27 that leave whole, which misses. Another 5 of its slowest cases hadn't ended. No rate was checked for a precursor of Mo, Ru or Hf, on a native oxide, or for any precursor on a layer.", "definitions": "Energies are electronic ones, in eV, with no zero-point term. A binding energy, a top and a reaction energy count from the surface and the molecule apart, and are negative where they lie lower. A reaction's top is its highest saddle, or what stands in for one, and its products may lie higher still. Its barrier is that top above the whole molecule's bound state, as it's given. No barrier was searched between that state and the gas or a path's start, so the desorption barrier is taken as the binding's size. A reaction's values are those of the site where its path was followed, and its product may lie lower at another. A table of the fastest reaction's rates takes each method's own fastest at each temperature. But on a layer each reaction's way in from the gas was followed too, and gives the top where it's the harder step. A layer's loss counts from the intact layer, with any co-reactant apart. It's that of one of the better-held molecules, so a weaker one may go sooner, and the last ones later. A method that has no value for it is given r²SCAN+rVV10's in the fates. Those and the uptakes are a freshly dosed layer's, before any co-reactant. A star marks what is bound to the surface, and ·H a molecule or ligand that has taken up a hydrogen.", "rates": {"about": "Rates are by transition-state theory, from each named method's energies on r²SCAN+rVV10's structures, with a value for each temperature. The spread is the range of the methods' logarithms. rev-vdW-DF2 and optB88-vdW are close kin, so their agreement shows little. Gases are ideal, with their translation, rigid rotation, symmetry number and spin. Calculated vibrations are r²SCAN+rVV10's harmonic ones, of the whole molecule and of the surface's light atoms that it engages. A small imaginary one counts as real, and any under 50 cm⁻¹ is raised to that. Estimated vibrations come from a rule of ours, which turns a gas's rigid motions into soft vibrations and is fitted to calculated ones, so their prefactors are only typical ones. On 919 calculated states, most of them outside that fit, it misses the free energy's thermal part by 12% on average (about 13-fold in a rate at 280 °C), and by far more with bulky ligands, so it's shifted to match a like calculated state where there is one. For a bulky precursor that is bonded or reacting on an insulator's layer, that shift instead comes from fits of ours to how tightly its structure is held, made on about 4,000 calculated states. With each face left out in turn, they miss those states' thermal part by 5% on average (about threefold in a rate at 250 °C). They're less sure in the most crowded states, and at a top that is no saddle. Every site is taken to cover 0.2 nm², to match the calculated one, to ignore its neighbours and to trap each molecule that strikes it while it's empty. Desorption follows from that by detailed balance. “At once” marks a constant over kT/h, about 10¹³ s⁻¹, where this theory fails and no spread is given. A reaction's rate is how fast an unreacted site is converted for good, if that were its only reaction. A product can fall back until its by-product leaves, or until a further step uses it up, which is assumed to take a second. Only the time that a site spends unreacted is counted, so a rate can exceed that step's. A layer's group that leaves as a molecule counts as lost only once it's in the gas. An H atom that splits off an arriving molecule on a metal is assumed not to return. The rate includes the wait for a molecule, so it can't exceed the collisions, and methods that all reach that limit may still differ on the barrier. Tunnelling, other conformers and a weakly bound molecule's free gliding are left out, so the spread isn't the whole error. These are single steps on an ideal face, and not rates of growth.", "celsius": [150, 250, 350], "pressures_Pa": {"precursor": 10, "inhibitor": 100, "co-reactant": 100}}, "surfaces": {"Cu(111)": {"is": "bare Cu(111)", "work_function_eV": {"r²SCAN+rVV10": 4.94}}, "HfO₂": {"is": "amorphous HfO₂ with 6.7 OH per nm²", "note": "This is one patch of 1.2 nm² of one glass, whose sites differ from each other and from other patches'.", "slab's_band_edges_from_the_vacuum_eV": {"r²SCAN+rVV10": {"highest_filled": -5.69, "lowest_empty": -1.4}, "HSE06-D3(BJ)": {"highest_filled": -6.39, "lowest_empty": -1.07}}}}, "precursor_on_the_clean_surfaces": {"Cu(111)": {"cell": "1.48 nm², 108 atoms before the gas, 3×3 k-points and 510 eV", "whole_molecule": {"held_by": "3 bonds between its Hf and the face's Cu and 2 bonds between its N and the face's Cu", "shortest_distances_Å": {"its Hf to the face's Cu": 3.02, "its N to the face's Cu": 2.22}, "its_most_stretched_bond": "Hf–N, by 4%", "bader_charge_of_the_bound_molecule_e": 0.11, "binding_energy_eV": {"r²SCAN+rVV10": -1.93, "rev-vdW-DF2": -1.32, "optB88-vdW": -1.54, "spread": "0.61 eV (32%)"}, "vibrations": "calculated", "desorption": {"log10_prefactor_per_second_at_250_C": 21.7, "log10_rate_constant_per_second": {"r²SCAN+rVV10": [-0.3, 3.9, 6.7], "rev-vdW-DF2": [6.9, 9.7, 11.6], "optB88-vdW": [4.3, 7.7, 9.9], "spread": [7.2, 5.8, 4.9]}}}, "fastest_reaction_by_r²SCAN+rVV10_at_250_C": {"equation": "Hf(NEtMe)₄ → C₁₂H₃₁HfN₄* + H*, by C–H scission", "doubts": ["Some of these results are doubtful; see the notes after them."], "sort": "scission of one of its C–H bonds", "lengths_at_its_top_Å": {"C–H, parting": 1.64}, "bader_charge_of_the_gas's_atoms_at_its_end_e": 0.3, "barrier_eV": {"r²SCAN+rVV10": 0.6, "rev-vdW-DF2": 0.56, "optB88-vdW": 0.61, "spread": "0.05 eV (8%)"}, "top_eV": {"r²SCAN+rVV10": -1.33, "rev-vdW-DF2": -0.76, "optB88-vdW": -0.93, "spread": "0.57 eV (43%)"}, "vibrations": "calculated and estimated", "log10_prefactor_per_second_at_250_C": 13.6, "notes_on_the_results": {"doubts": ["By r²SCAN+rVV10 at 250 °C its H could return within a second, so its rate holds only if that H is carried off."]}}, "log10_rate_of_the_fastest_reaction_per_site_per_second": {"r²SCAN+rVV10": [4.1, 4.1, 4.0], "rev-vdW-DF2": [4.1, 3.6, 2.6], "optB88-vdW": [4.1, 4.0, 3.7], "spread": [0.0, 0.5, 1.4]}, "other_reactions": [{"equation": "Hf(NEtMe)₄ → Hf(NEtMe)₃* + NEtMe*", "doubts": ["Some of these results are doubtful; see the notes after them."], "notes_on_the_results": {"doubts": ["At 250 °C its product mostly falls back.", "Its reaction energy is that of a lower form of the product, to which no way was calculated."]}}]}, "HfO₂": {"cell": "1.19 nm², 105 atoms before the gas, 1×1 k-points and 540 eV", "doubts": ["Some of these results are doubtful; see the notes after them."], "whole_molecule": {"held_by": "1 bond between its Hf and the face's O, 1 bond between its N and the face's Hf and 1 hydrogen bond between its N and the face's H", "shortest_distances_Å": {"its Hf to the face's O": 2.15, "its N to the face's Hf": 2.41, "its N to the face's H": 1.9}, "its_most_stretched_bond": "Hf–N, by 13%", "bader_charge_of_the_bound_molecule_e": 0.06, "binding_energy_eV": {"r²SCAN+rVV10": -2.19, "rev-vdW-DF2": -1.8, "optB88-vdW": -2.23, "HSE06-D3(BJ)": -2.26, "ωB97M-V": -2.36, "spread": "0.56 eV (26%)"}, "vibrations": "calculated", "desorption": {"log10_prefactor_per_second_at_250_C": 23.3, "log10_rate_constant_per_second": {"r²SCAN+rVV10": [-1.6, 3.2, 6.4], "rev-vdW-DF2": [3.2, 7.0, 9.6], "optB88-vdW": [-2.0, 2.9, 6.1], "HSE06-D3(BJ)": [-2.3, 2.6, 5.9], "ωB97M-V": [-3.5, 1.6, 5.1], "spread": [6.7, 5.4, 4.5]}}}, "fastest_reaction_by_r²SCAN+rVV10_at_250_C": {"equation": "O–H* + Hf(NEtMe)₄ → O–Hf(NEtMe)₃* + HNEtMe", "doubts": ["Some of these results are doubtful; see the notes after them."], "sort": "exchange of its NEtMe with the face's O–H", "lengths_at_its_top_Å": {"O–H, parting": 1.12, "H–N, forming": 1.46, "Hf–O, forming": 2.67}, "barrier_eV": {"r²SCAN+rVV10": 0.04, "rev-vdW-DF2": 0.04, "optB88-vdW": 0.05, "HSE06-D3(BJ)": 0.07, "ωB97M-V": 0.11, "spread": "0.07 eV"}, "top_eV": {"r²SCAN+rVV10": -2.16, "rev-vdW-DF2": -1.76, "optB88-vdW": -2.18, "HSE06-D3(BJ)": -2.19, "ωB97M-V": -2.25, "spread": "0.49 eV (23%)"}, "reaction_energy_with_the_by_product_in_the_gas_eV": {"r²SCAN+rVV10": -2.32, "rev-vdW-DF2": -1.95, "optB88-vdW": -2.33, "HSE06-D3(BJ)": -2.55, "ωB97M-V": -2.5, "spread": "0.60 eV (26%)"}, "vibrations": "calculated", "log10_prefactor_per_second_at_250_C": 12.3, "notes_on_the_results": {"doubts": ["On its path the molecule comes near its periodic image, so the values include that contact."]}}, "log10_rate_of_the_fastest_reaction_per_site_per_second": {"r²SCAN+rVV10": [4.1, 4.1, 4.0], "rev-vdW-DF2": [4.1, 4.1, 4.0], "optB88-vdW": [4.1, 4.1, 4.0], "HSE06-D3(BJ)": [4.1, 4.1, 4.0], "ωB97M-V": [4.1, 4.1, 4.0], "spread": [0.0, 0.0, 0.0]}, "other_reactions": [{"equation": "Hf(NEtMe)₄ → HfC₁₂H₃₂N₄(H)*, with what it took from the face in brackets", "doubts": ["Its top is the highest structure on the lowest way through all that DFT's search calculated, and may be no true saddle."]}, {"equation": "Hf(NEtMe)₄ → Hf(NEtMe)₃* + NEtMe*", "notes_on_the_results": {"doubts": ["At 250 °C its product mostly falls back."]}}], "notes_on_the_results": {"doubts": ["The bound molecule comes within 2.6 Å of its periodic image, so its energy includes that contact.", "The face has rearranged under the bound molecule, in that 1 of its Hf–O bonds parted. The binding includes that, and no barrier to it was searched for."]}}}, "inhibitor_on_the_clean_surfaces": {"Cu(111)": {"cell": "1.48 nm², 108 atoms before the gas, 3×3 k-points and 540 eV", "whole_molecule": {"held_by": "no bond or hydrogen bond, going by distances", "shortest_distances_Å": {"its O to the face's Cu": 2.24}, "bader_charge_of_the_bound_molecule_e": -0.05, "binding_energy_eV": {"r²SCAN+rVV10": -1.28, "rev-vdW-DF2": -0.89, "optB88-vdW": -1.09, "spread": "0.39 eV (30%)"}, "vibrations": "calculated", "desorption": {"log10_prefactor_per_second_at_250_C": 18.7, "log10_rate_constant_per_second": {"r²SCAN+rVV10": [4.3, 7.1, 8.9], "rev-vdW-DF2": [9.0, 10.9, 12.1], "optB88-vdW": [6.6, 8.9, 10.5], "spread": [4.7, 3.8, 3.2]}}}, "fastest_reaction_by_r²SCAN+rVV10_at_250_C": {"equation": "Si(nPr)(OMe)₃ → C₆H₁₅O₃Si* + H*, by C–H scission", "doubts": ["Some of these results are doubtful; see the notes after them."], "sort": "scission of one of its C–H bonds", "lengths_at_its_top_Å": {"C–H, parting": 1.71}, "bader_charge_of_the_gas's_atoms_at_its_end_e": -0.66, "barrier_eV": {"r²SCAN+rVV10": 1.35, "rev-vdW-DF2": 1.44, "optB88-vdW": 1.56, "spread": "0.21 eV (16%)"}, "top_eV": {"r²SCAN+rVV10": 0.07, "rev-vdW-DF2": 0.55, "optB88-vdW": 0.47, "spread": "0.48 eV"}, "reaction_energy_eV": {"r²SCAN+rVV10": -0.72, "rev-vdW-DF2": -0.12, "optB88-vdW": -0.22, "spread": "0.60 eV (83%)"}, "vibrations": "calculated and estimated", "log10_prefactor_per_second_at_250_C": 12.2, "notes_on_the_results": {"doubts": ["By r²SCAN+rVV10 at 250 °C its H could return within a second, so its rate holds only if that H is carried off.", "Its reaction energy is that of a lower form of the product, to which no way was calculated."]}}, "log10_rate_of_the_fastest_reaction_per_site_per_second": {"r²SCAN+rVV10": [-2.1, -1.2, -1.2], "rev-vdW-DF2": [-6.8, -5.8, -5.1], "optB88-vdW": [-5.9, -5.1, -4.5], "spread": [4.7, 4.6, 3.9]}, "other_reactions": [{"equation": "Si(nPr)(OMe)₃ → Si(nPr)(OMe)₂* + OMe*", "doubts": ["Some of these results are doubtful; see the notes after them."], "r²SCAN+rVV10": {"reaction_energy_eV": -0.55}, "notes_on_the_results": {"doubts": ["At 250 °C its product mostly falls back.", "Its reaction energy is that of a lower form of the product, to which no way was calculated."]}}]}, "HfO₂": {"cell": "1.19 nm², 105 atoms before the gas, 1×1 k-points and 540 eV", "whole_molecule": {"held_by": "1 bond between its O and the face's Hf and 1 hydrogen bond between its O and the face's H", "shortest_distances_Å": {"its O to the face's Hf": 2.37, "its O to the face's H": 1.99}, "bader_charge_of_the_bound_molecule_e": 0.01, "binding_energy_eV": {"r²SCAN+rVV10": -1.54, "rev-vdW-DF2": -1.2, "optB88-vdW": -1.58, "HSE06-D3(BJ)": -1.63, "ωB97M-V": -1.67, "spread": "0.47 eV (31%)"}, "vibrations": "calculated", "desorption": {"log10_prefactor_per_second_at_250_C": 20.7, "log10_rate_constant_per_second": {"r²SCAN+rVV10": [3.7, 7.0, 9.2], "rev-vdW-DF2": [7.8, 10.3, 12.0], "optB88-vdW": [3.3, 6.7, 8.9], "HSE06-D3(BJ)": [2.7, 6.2, 8.5], "ωB97M-V": [2.2, 5.7, 8.1], "spread": [5.6, 4.6, 3.9]}}}, "fastest_reaction_by_r²SCAN+rVV10_at_250_C": {"equation": "O–H* + Si(nPr)(OMe)₃ → O–Si(nPr)(OMe)₂* + MeOH", "sort": "exchange of its OMe with the face's O–H", "lengths_at_its_top_Å": {"O–H, parting": 1.24, "Si–O, parting": 1.88, "H–O, forming": 1.19, "Si–O, forming": 1.64}, "barrier_eV": {"r²SCAN+rVV10": 0.72, "rev-vdW-DF2": 0.6, "optB88-vdW": 0.81, "HSE06-D3(BJ)": 0.84, "ωB97M-V": 1.0, "spread": "0.40 eV (56%)"}, "top_eV": {"r²SCAN+rVV10": -0.82, "rev-vdW-DF2": -0.6, "optB88-vdW": -0.77, "HSE06-D3(BJ)": -0.79, "ωB97M-V": -0.67, "spread": "0.22 eV (27%)"}, "reaction_energy_with_the_by_product_in_the_gas_eV": {"r²SCAN+rVV10": -0.8, "rev-vdW-DF2": -0.69, "optB88-vdW": -0.84, "HSE06-D3(BJ)": -0.94, "ωB97M-V": -0.83, "spread": "0.25 eV (31%)"}, "the_same_with_the_product_settled_to_a_lower_form_which_the_rates_do_not_use_eV": {"r²SCAN+rVV10": -1.09, "rev-vdW-DF2": -0.87, "optB88-vdW": -1.13, "HSE06-D3(BJ)": -1.22, "ωB97M-V": -1.2, "spread": "0.35 eV (32%)"}, "desorption_barrier_of_the_by_product_eV": {"r²SCAN+rVV10": 1.14, "rev-vdW-DF2": 1.02, "optB88-vdW": 1.12, "HSE06-D3(BJ)": 1.05, "ωB97M-V": 1.12, "spread": "0.12 eV (11%)"}, "vibrations": "calculated", "log10_prefactor_per_second_at_250_C": 10.9}, "log10_rate_of_the_fastest_reaction_per_site_per_second": {"r²SCAN+rVV10": [3.7, 3.3, 2.1], "rev-vdW-DF2": [2.6, 1.2, 0.2], "optB88-vdW": [2.7, 2.8, 1.6], "HSE06-D3(BJ)": [2.3, 3.0, 1.8], "ωB97M-V": [0.4, 1.8, 0.9], "spread": [3.3, 2.1, 1.9]}, "other_reactions": [{"equation": "Si(nPr)(OMe)₃ → Si(nPr)(OMe)₂* + OMe*, with further changes of bonds", "r²SCAN+rVV10": {"reaction_energy_eV": -1.93}, "notes_on_the_results": {"doubts": ["At 250 °C its product mostly falls back.", "Bonds other than its own changed too, and the energies include that.", "A path with a saddle 0.19 eV lower was passed over, for its poorer product or its other stages."]}}]}}, "inhibitor_layers": {"Cu(111)": {"form": "a layer of SiC₆H₁₅O₃ from Si(nPr)(OMe)₃, held by C–Cu and O–Cu bonds (Si(nPr)(OMe)₃ → SiC₆H₁₅O₃* + ½ H₂)", "molecules_in_the_cell": 3, "molecules_per_nm2": 2.0, "height_Å": 6.2, "bonds_to_the_face": {"C–Cu": {"for_each_molecule": 1.0, "mean_Å": 2.05}}, "share_of_the_face_hidden_from_above": 0.94, "widest_opening_from_above_Å": 1.5, "widest_opening_with_one_missing_Å": 4.8, "energy_of_adding_the_first_eV": {"r²SCAN+rVV10": -0.35, "rev-vdW-DF2": 0.07, "optB88-vdW": -0.09, "spread": "0.42 eV (120%)"}, "notes_on_the_results": {"doubts": ["By r²SCAN+rVV10 this form wouldn't be taken up in 100 s at 100 Pa and then stay for a second, between 100 and 300 °C, so the layer may not form.", "At 200 °C, with the inhibitor at 100 Pa and what it gives off at 0.1 Pa, this layer's free energy is about 1.4 eV a cell above that of the clean face, by r²SCAN+rVV10 and a lone molecule's thermal terms. So it would fill only with more of the inhibitor, or less of that gas."]}}, "HfO₂": {"form": "a layer of SiC₅H₁₃O₂ from Si(nPr)(OMe)₃, held by Si–O bonds, in place of some of the face's H (Si(nPr)(OMe)₃ + H* → SiC₅H₁₃O₂* + CH₄O)", "molecules_in_the_cell": 3, "molecules_per_nm2": 2.5, "height_Å": 4.5, "bonds_to_the_face": {"Si–O": {"for_each_molecule": 1.0, "mean_Å": 1.61}, "O–Hf": {"for_each_molecule": 0.7, "mean_Å": 2.52}}, "hydrogen_bonds": {"the face's O–H to its O": {"for_each_molecule": 0.7, "mean_Å": 1.82}}, "share_of_the_face_hidden_from_above": 0.96, "widest_opening_from_above_Å": 1.4, "widest_opening_with_one_missing_Å": 4.1, "face's_protons_left_in_the_cell": {"O–H": 5}, "energy_of_adding_the_first_eV": {"r²SCAN+rVV10": -1.0, "rev-vdW-DF2": -0.85, "optB88-vdW": -1.1, "HSE06-D3(BJ)": -1.19, "ωB97M-V": -1.07, "spread": "0.34 eV (34%)"}, "loss_by_heat": {"equation": "C₅H₁₃O₃Si* + H* → C₅H₁₄O₃Si", "doubts": ["Some of these results are doubtful; see the notes after them."], "top_eV": {"r²SCAN+rVV10": 1.17, "rev-vdW-DF2": 1.03, "optB88-vdW": 1.1, "HSE06-D3(BJ)": 1.13, "ωB97M-V": 1.3, "spread": "0.27 eV (23%)"}, "note": "In r²SCAN+rVV10 its top is crossed far faster than this, and the rate is set by the escape of what leaves.", "reaction_energy_with_the_by_product_adsorbed_eV": {"r²SCAN+rVV10": 1.12, "rev-vdW-DF2": 0.99, "optB88-vdW": 1.06, "HSE06-D3(BJ)": 1.07, "ωB97M-V": 1.21, "spread": "0.22 eV (20%)"}, "reaction_energy_with_the_by_product_in_the_gas_eV": {"r²SCAN+rVV10": 2.25, "rev-vdW-DF2": 1.91, "optB88-vdW": 2.3, "HSE06-D3(BJ)": 2.2, "ωB97M-V": 2.36, "spread": "0.45 eV (20%)"}, "vibrations": "calculated", "log10_rate_per_molecule_per_second": {"r²SCAN+rVV10": [-3.9, 1.1, 4.4], "rev-vdW-DF2": [0.2, 4.3, 6.5], "optB88-vdW": [-4.5, 0.5, 3.9], "HSE06-D3(BJ)": [-3.2, 1.6, 4.8], "ωB97M-V": [-5.2, 0.0, 3.4], "spread": [5.4, 4.3, 3.1]}, "notes_on_the_results": {"doubts": ["A stretch of its way has no located saddle, and a higher one may lie there.", "The layer is crowded, in that its weakest molecule gains 0.5 eV less than a lone one in r²SCAN+rVV10. Any one molecule's loss can relieve that, so a fast loss may only thin the layer."]}}, "loss_by_H₂O": {"equation": "C₅H₁₃O₃Si* + H₂O → C₅H₁₄O₃Si + OH*", "doubts": ["Some of these results are doubtful; see the notes after them."], "top_eV": {"r²SCAN+rVV10": 0.15, "rev-vdW-DF2": 0.24, "optB88-vdW": 0.2, "HSE06-D3(BJ)": 0.28, "ωB97M-V": 0.27, "spread": "0.13 eV (87%)"}, "reaction_energy_with_the_by_product_in_the_gas_eV": {"r²SCAN+rVV10": 0.92, "rev-vdW-DF2": 0.76, "optB88-vdW": 1.06, "HSE06-D3(BJ)": 0.99, "ωB97M-V": 1.02, "spread": "0.30 eV (33%)"}, "vibrations": "calculated", "log10_rate_per_molecule_per_second": {"r²SCAN+rVV10": [-0.5, -0.1, 0.2], "rev-vdW-DF2": [-1.5, -0.9, -0.6], "optB88-vdW": [-1.6, -0.5, -0.2], "HSE06-D3(BJ)": [-1.9, -1.3, -0.9], "ωB97M-V": [-1.8, -1.2, -0.7], "spread": [1.4, 1.2, 1.1]}, "notes_on_the_results": {"doubts": ["The layer is crowded, in that its weakest molecule gains 0.5 eV less than a lone one in r²SCAN+rVV10. Any one molecule's loss can relieve that, so a fast loss may only thin the layer."]}}}}, "precursor_on_a_full_layer": {"Cu(111)": "It wasn't calculated, since this layer isn't shown to stay at any of these temperatures, by any of the methods.", "HfO₂": {"note": "These take the layer as given, though r²SCAN+rVV10 doesn't show it to stay at 250 or 350 °C.", "cell": "1.19 nm², with 165 atoms in the slab and its layer, 1×1 k-points and a cutoff of 540 eV", "not_searched": ["The clean face's reaction Hf(NEtMe)₄ → Hf(NEtMe)₃* + NEtMe* wasn't searched here."], "whole_molecule": {"held_by": "no bond or hydrogen bond, going by distances", "shortest_distances_Å": {"its H to an inhibitor's H": 2.16}, "height_of_its_Hf_above_the_undisturbed_layer's_highest_heavy_atom_Å": 2.7, "bader_charge_of_the_bound_molecule_e": 0.0, "binding_energy_eV": {"r²SCAN+rVV10": -0.75, "rev-vdW-DF2": -0.68, "optB88-vdW": -1.06, "HSE06-D3(BJ)": -0.8, "ωB97M-V": -0.85, "spread": "0.38 eV (51%)"}, "vibrations": "estimated", "desorption": {"log10_rate_constant_per_second": {"r²SCAN+rVV10": [12.9, "at once", "at once"], "rev-vdW-DF2": ["at once", "at once", "at once"], "optB88-vdW": [9.2, 11.3, 12.8], "HSE06-D3(BJ)": [12.3, "at once", "at once"], "ωB97M-V": [11.7, "at once", "at once"]}}}, "fastest_reaction_by_r²SCAN+rVV10_at_250_C": {"equation": "Hf(NEtMe)₄ → HfC₁₂H₃₂N₄(H)*, with what it took from the face in brackets", "doubts": ["Some of these results are doubtful; see the notes after them."], "sort": "a reaction in which the face's O–H bond parts", "lengths_at_its_top_Å": {"O–H, parting": 1.27, "N–H, forming": 1.38}, "barrier_eV": {"r²SCAN+rVV10": 2.0, "rev-vdW-DF2": 2.23, "optB88-vdW": 2.04, "HSE06-D3(BJ)": 2.34, "ωB97M-V": 1.91, "spread": "0.43 eV (21%)"}, "reaction_energy_eV": {"r²SCAN+rVV10": 0.22, "rev-vdW-DF2": 0.42, "optB88-vdW": -0.14, "HSE06-D3(BJ)": 0.38, "ωB97M-V": -0.05, "spread": "0.56 eV (255%)"}, "vibrations": "estimated", "log10_prefactor_per_second_at_250_C": 9.6, "notes_on_the_results": {"doubts": ["By r²SCAN+rVV10 at 250 °C its product mostly falls back, so its rate rests on the assumed further step, and would be higher if that is quicker.", "Its saddle wasn't followed down to the reactants and the products.", "Other bonds changed too, or an inhibitor was pushed up, and the energies include that."]}}}}, "precursor_on_a_layer_with_one_molecule_missing": {"Cu(111)": "It wasn't calculated, since this layer isn't shown to stay at any of these temperatures, by any of the methods."}, "comparison": {"about": "These are calculated steps on ideal slabs, and no forecast of whether or where a film grows, even where the methods agree. A rule that we built on such steps called 22 of 50 published cases of selective deposition rightly (44%), where always saying “no selectivity” gets 25. What follows comes from the same states as the rates above. The precursor's uptake is how often an empty site gains it for at least a second. Where the bound molecule stays that long, every collision is assumed to count, less any that a calculated saddle before that state turns back. Otherwise it's the collisions times the chance of its likeliest reaction that leaves its central atom there. It has a range where a product can fall back or carry that atom off, or where the whole molecule, if it ignored its neighbours, would fill most sites but leaves within a second, as the further step that uses that state up takes a second or no time. Where r²SCAN+rVV10 has a by-product leave within that second, its calculated exit is the further step, and gives no range. By our own criterion the inhibitor stays where a lone molecule takes the layer's form within 100 s at 100 Pa, and then can't return to the gas within a second. A form that loses an H to a metal, or an acidic one to a bare metallic nitride's N or a metal's adsorbed O (whose hop to the metal is assumed), stays instead unless it's over 0.2 eV uphill in free energy, with that H adsorbed or gone as H₂ at 0.1 Pa, and always where we lack the H's energy. The layer is then taken to be complete, unless heat removes one of its molecules, or takes one over the top of a scission on a metal (other than a β hydrogen's), within a second, which may only thin it, and the precursor then has no rate. Nor has it where a form that wouldn't last crosses such a top, or loses one of two fragments other than H, sooner than it returns to the gas. Otherwise, where no form stays the surface is taken to be clean, though a few molecules may still break there, and where only another form does, whose layer wasn't calculated, the precursor has no rate. A layer is full by our own cut-off on what a further molecule gains, and a missing molecule's site is as it was before the inhibitor came. Further bonds, cross-links and reactions of a molecule's leftover ligands are left out, and only a few sorts of loss were searched. A form that has given off a by-product is assumed not to return, though on a hydroxylated oxide it might, by taking a neighbouring OH's proton.", "the_inhibitor's_fate": {"Cu(111)": {"r²SCAN+rVV10": ["doesn't stay", "doesn't stay", "doesn't stay"], "rev-vdW-DF2": ["doesn't stay", "doesn't stay", "doesn't stay"], "optB88-vdW": ["doesn't stay", "doesn't stay", "doesn't stay"]}, "HfO₂": {"r²SCAN+rVV10": ["stays", "thins or decomposes", "thins or decomposes"], "rev-vdW-DF2": ["thins or decomposes", "thins or decomposes", "thins or decomposes"], "optB88-vdW": ["stays", "thins or decomposes", "thins or decomposes"], "HSE06-D3(BJ)": ["stays", "thins or decomposes", "thins or decomposes"], "ωB97M-V": ["stays", "stays", "thins or decomposes"]}}, "log10_of_the_precursor's_uptake_on_Cu(111)_over_that_on_HfO₂": {"without the inhibitor": {"r²SCAN+rVV10": [0.0, 0.0, 0.0], "rev-vdW-DF2": [0.0, -0.4, -1.5], "optB88-vdW": [0.0, 0.0, -0.3], "spread": [0.0, 0.4, 1.5]}}, "at_250_C": {"the inhibitor": "By r²SCAN+rVV10, on Cu(111) the inhibitor doesn't stay, and on HfO₂ it thins or decomposes. On HfO₂ heat removes a better-held molecule of the layer in very roughly 10^-1 s (C₅H₁₃O₃Si* + H* → C₅H₁₄O₃Si, +2.2 eV), which may only thin it, as it's crowded. What that leaves can differ from the calculated gap. On HfO₂ H₂O removes a better-held molecule of the layer in about 10^0 s (C₅H₁₃O₃Si* + H₂O → C₅H₁₄O₃Si + OH*, +0.9 eV), which may only thin it, as it's crowded. What that leaves can differ from the calculated gap. By ωB97M-V, on HfO₂ it stays.", "without the inhibitor": "By r²SCAN+rVV10, on Cu(111) the precursor is taken up by reacting (Hf(NEtMe)₄ → C₁₂H₃₁HfN₄* + H*, by C–H scission), at about 10^4 s⁻¹. On Cu(111) that holds only if the H that it loses doesn't return. On HfO₂ the precursor is taken up by reacting (O–H* + Hf(NEtMe)₄ → O–Hf(NEtMe)₃* + HNEtMe), at about 10^4 s⁻¹. Its calculated uptake is within tenfold on the two by all 3 methods. It's over 1 s⁻¹ on both by all 3 methods."}}}